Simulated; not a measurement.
{"fragment": "Si2H6", "formula": "Si2H6", "covered_by": "acac*, 3 in the cell, or 1.9 a nm²", "abbreviations": {"acac": "acetylacetonate, C5H7O2"}, "face": "Ir(111)", "about": "Part of a network of reactions for the thermal atomic layer deposition of Ir on itself. The slab was cut from the crystal at rev-vdW-DF2's lattice (a = 3.859 Å), and is 11.1 Å thick, with its lowest 67% of atoms held. In rev-vdW-DF2's tests of this slab with Cl, CO and an adatom, a finer k-mesh than the energies' moved an energy of adsorption by up to 0.02 eV (1.0%), a wider cell (where the site was the same) by 0.05 eV (2.3%), and more held layers by 0.06 eV (2.9%), where the percentages are of those energies' mean size.", "method": "Plane-wave PAW DFT in our DFT code. rev-vdW-DF2 made the structures and vibrations, from starts that learned potentials proposed, and r²SCAN+rVV10, optB88-vdW and RPBE are single points on those structures. optB88-vdW is close kin to rev-vdW-DF2, so their agreement shows little. RPBE has no dispersion, so it binds large fragments too weakly, to the slab and to each other. A star marks what is adsorbed. Energies are electronic, with no zero-point energy unless they say so. PET-MAD ran with D3 dispersion. The slab is Ir150, with its lowest 100 atoms held, in a cell of 1.61 nm² by 32.5 Å, with a dipole correction. Its k-mesh is 2×2 shifted for structures and 3×3 shifted for energies, which are extrapolated from a Gaussian smearing of 0.2 eV. Each energy had a search for lower electronic states. rev-vdW-DF2's also tested for a magnet, and the other methods have spin only where it found one. In a bond or a structure the slab's atoms are marked (s) and the layer's (l), and z is from the slab's highest atom under the layer alone. Atoms count as bonded within 1.22 times the sum of their covalent radii plus 0.1 Å, and hollows of different stacking aren't told apart. Wavenumbers are with the slab held still, so by the reduced mass the stretch of a bond to one of its atoms is too low, by up to about half where that atom is much the lighter. The layer is held still too, so the stretch of a heavy atom's bond to one of its light atoms can be several times too low. The layer's copies are spectators, and whatever the equation names is added to them. Every structure has that same count, which stay whole on the slab but are arranged anew, and its energy is taken against the layer alone, as its own search arranged it, which needn't be the lowest way. What is added can squeeze the spectators into the rest of a small cell, which can cost more than on a wide face at this coverage. Only a metal atom that is added, bare or in a complex, may bond to spectators, and not if one of its ligands is their like. Any other bond to one counts as another species, and so as another step. Whether such a layer would form, or last at a process's temperature, isn't tested here.", "the_layer_alone_in_rev-vdW-DF2": {"copies_by_their_bonds": {"C to 1 Ir (×2); O to 1 Ir (×2)": 3}}, "known_errors": ["Against 9 binding energies of H, O and small molecules on Ru, Rh and Ir, derived from measurements, the mean absolute error was 0.33 eV (29% of the mean size) in rev-vdW-DF2, 0.49 (43%) in r²SCAN+rVV10, 0.33 (29%) in optB88-vdW and 0.29 (25%) in RPBE. In rev-vdW-DF2, all of them were too strong. RPBE's error is mostly that of NH₃ and two alkanes, which it binds too weakly or not at all. In rev-vdW-DF2, 7 differences between them of over 0.2 eV (0.61 on average) were 25% off, and 100% had the right sign. So rev-vdW-DF2 missed our pass mark (0.2 eV and 25%, with differences under 50% off and 85% right in sign). Trends between faces are barely tested. No measured case had a halogen, a precursor or a large ligand, or was on Mo or a compound.", "That check is of clean faces. Among spectators only two values were checked, water's binding among O on Ru and CO's barrier to burning among O on Rh (with 0.44 of a layer, against the measured 0.5), and the mean absolute error was 0.18 eV (20% of the mean size) in rev-vdW-DF2, 0.33 (37%) in r²SCAN+rVV10, 0.18 (21%) in optB88-vdW and 0.27 (30%) in RPBE. These are too few for a pass.", "A lower arrangement may exist. A fragment that is no step's reactant has seldom had such a start.", "Of 161 random states and tops on covered faces, a search twice as long from another seed found one lower by over 0.1 eV for 29 (18%), by 1.12 eV at most, and only a higher one for 25. It found one for 1 of the 2 that had none.", "In 14 random cases with no spin in the narrower cells, VASP's r²SCAN+rVV10 gave the saddles' heights over their two ends within 0.008 eV of this program's on average (1.0% of their mean size), and 0.04 eV at worst."], "search": "The learned potential PET-MAD relaxed 56 starts, and then 32 changes to the lowest. The starts brought the free molecule down onto the layer or into a hole in it, so a lower form may lie behind a barrier. Some were set aside, as it broke up (51 starts). Another learned potential relaxed the lowest again. DFT relaxed 4 of the proposed structures.", "reaction": "Si2H6(g) → Si2H6*", "its_energy_eV": {"covered": {"rev-vdW-DF2": -0.25, "r²SCAN+rVV10": -0.28, "optB88-vdW": -0.36, "RPBE": 0.18, "range": "0.54 eV, 202% of their mean size (0.11 eV without RPBE)", "signs": "differ, but only by RPBE's"}}, "in_rev-vdW-DF2": {"bonded": "it lies clear of the slab", "bonds_to_the_slab_Å": "none, and the nearest contact is 4.28 Å", "own_bonds_Å": {"Si1–H2": 1.49, "Si1–H3": 1.49, "Si1–H4": 1.5, "Si1–Si5": 2.35, "Si5–H6": 1.5, "Si5–H7": 1.49, "Si5–H8": 1.5}, "bader_charge_e": 0.01, "bader_charges_e": {"Si1": 1.9, "H2": -0.65, "H3": -0.65, "H4": -0.65, "Si5": 1.97, "H6": -0.65, "H7": -0.62, "H8": -0.65}, "work_function_eV": {"the_layer_alone": 4.07, "with_it": 4.16}, "wavenumbers_cm-1": "32 41 47 59 66 124 188 361 375 417 610 615 814 886 908 915 923 929 2136 2143 2148 2153 2155 2171", "to_the_nearest_spectators_Å": ["Si1–H(l) 3.16", "Si5–H(l) 3.21", "Si5–H(l) 3.39"], "structure_Å": "Si1 0.00 0.00 6.79; H2 -0.39 0.06 8.23; H3 1.23 0.83 6.59; H4 0.34 -1.42 6.46; Si5 -1.75 0.78 5.43; H6 -2.92 -0.13 5.53; H7 -1.32 0.90 4.01; H8 -2.16 2.13 5.93; H(l) 1.11 -1.05 4.02; H(l) -3.62 2.99 4.02; H(l) 0.69 2.92 4.42"}, "notes": ["On the clean face it relaxed to SiH2* + SiH* + 3 H*.", "Some of the clean face's values are from a cell of another width."], "doubts": ["Some of these results are doubtful; see the notes after them."], "notes_on_the_results": {"doubts": ["In rev-vdW-DF2 3 of 4 starts of Si2H6* didn't stay as they were. The lowest of those became SiH3Si* + 3 H*, 3.02 eV below the given state, which may be short-lived.", "On PET-MAD 51 of 56 starts of Si2H6* broke up, so it may split where it reaches the slab, as most of those starts put it in a ready hole in the layer. Its state is only the lowest that stayed whole."]}, "run_times": ["a search for a fragment's layers with the learned potential PET-MAD (276 atoms): 7,503 s on 16 vCPUs (AMD EPYC).", "anneals by molecular dynamics, and relaxations with a learned potential, and not DFT (192 atoms): 112 s on one shared H100.", "relaxations with a learned potential, and not DFT, 2 runs (192 to 200 atoms): 2 to 3 s each on one shared H100.", "rev-vdW-DF2 relaxation of a slab in our DFT code, 8 runs (192 to 200 atoms): 478 to 2,640 s each on 16 vCPUs (AMD EPYC, Intel Xeon).", "a run of our DFT code that needed more memory, 2 runs (192 to 200 atoms): 279 to 563 s each on 16 vCPUs (AMD EPYC, Intel Xeon).", "rev-vdW-DF2 single point on a slab in our DFT code, with a search for lower electronic states (192 atoms): 841 s on 32 vCPUs (AMD EPYC).", "a search for a fragment's poses with the learned potential PET-MAD (158 atoms): 569 s on 16 vCPUs (AMD EPYC).", "a search for a fragment's poses among spectators with the learned potential PET-MAD (200 atoms): 1,471 s on 16 vCPUs (AMD EPYC).", "r²SCAN+rVV10 single point on a slab in our DFT code, with a search for lower electronic states, 2 runs (192 to 200 atoms): 761 to 841 s each on 16 vCPUs (AMD EPYC).", "optB88-vdW single point on a slab in our DFT code, with a search for lower electronic states, 2 runs (192 to 200 atoms): 290 to 586 s each on 16 vCPUs (AMD EPYC, Intel Xeon).", "RPBE single point on a slab in our DFT code, with a search for lower electronic states, 2 runs (192 to 200 atoms): 187 to 263 s each on 16 vCPUs (AMD EPYC).", "rev-vdW-DF2 single point on a slab in our DFT code, with a search for lower electronic states (192 atoms): 154 s on 16 vCPUs (AMD EPYC).", "a run of our DFT code that needed more memory (200 atoms): 965 s on 32 vCPUs (AMD EPYC).", "rev-vdW-DF2 single point on a slab in our DFT code, with a search for lower electronic states (200 atoms): 2,331 s on 60 vCPUs (Intel Xeon).", "rev-vdW-DF2 force constants of an adsorbate by finite differences in our DFT code, 2 runs (200 atoms): 1,233 to 2,396 s each on 16 vCPUs (AMD EPYC, Intel Xeon)."]}